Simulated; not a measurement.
{"formula": "Ag5AuIn2", "space_group": "Pbam", "property": "optical response and colour of a metal", "method": {"name": "r²SCAN", "program": "dft", "known_error": "In our tests on 21 metals, its reflectance near 633 nm missed the measured one by 4 percentage points in the median, but by 19 to 28 in copper, TiN and AuAl₂, and in an earlier test by 38 in VN."}, "notes": ["The spectrum is that of independent particles, without local fields or spin–orbit coupling. The free electrons' damping isn't calculated, but taken as 0.1 eV. The transitions between bands are smeared by 0.1 eV, and their lifetimes, which would smooth peaks and dips, are left out.", "A reflectance is a flat surface's at normal incidence, and the colour is that of its mirror reflection in daylight. They and ε are means over polarisations. The film is free-standing and has that mean ε, and the sunlight is AM1.5G. The sphere is far smaller than the wavelength, and a value for a range is a mean over photon energy.", "r²SCAN puts the filled d bands of Ag too high, so any transitions from them begin too low, in a true metal by some tenths of an eV.", "The lowest plasmon is taken as the first energy at which ε₁ rises through zero with an ε₂ under 2, or under 5 if that zero is sharp."], "structure": {"cell": {"a": 6.026, "b": 12.05, "c": 4.043}, "sites": [["Ag", "2a", 0, 0, 0], ["Ag", "4g", 0.0121, 0.2506, 0], ["Ag", "4h", 0.2373, 0.8722, 0.5], ["Au", "2c", 0, 0.5, 0], ["In", "4h", 0.24, 0.6224, 0.5]], "relaxed_in": "r²SCAN", "starting_structure": "a calculated one from the Alexandria database"}, "values": {"unscreened_plasma_energy_of_free_electrons_eV": 7.65, "least_unscreened_plasma_energy_over_polarisations_eV": 7.5, "polarisation_of_plasmon_and_onset": "none, as they are those of the mean ε", "lowest_plasmon_eV": null, "interband_onset_eV": null, "reflectance_percent": {"450 nm": 73, "550 nm": 80, "633 nm": 84, "650 nm": 85}, "permittivity_at_633_nm": {"ε1": -20, "ε2": 9.1}, "interband_ε2": {"0.5 eV": 66, "0.75 eV": 27, "1 eV": 21, "1.25 eV": 18, "1.5 eV": 18, "2 eV": 8.2, "3 eV": 4.4, "5 eV": 3.6}, "plasmonic_quality_−ε1/ε2_at_633_nm": 2.2, "colour_CIELAB": {"L*": 92, "a*": 0, "b*": 5, "C*": 5}, "sunlight_absorbed_by_an_opaque_piece_percent": 17, "daylight_through_a_10_nm_film_percent": 33, "width_of_hyperbolic_range_eV": 0.0, "absorption_of_a_small_sphere_in_water_um2_per_um3": {"400 to 700 nm": 19, "700 to 1350 nm": 1.9}, "mean_interband_ε2_from_800_to_2500_nm": 25}, "ground_state": {"method": "r²SCAN", "program": "dft", "energy_above_hull_meV_per_atom": 41, "magnetic_order": "none"}, "notes_on_the_results": {"notes": ["The free electrons' plasma energy is 7.65 eV (7.7 along a, 7.5 along b and 7.7 along c). The mean ε₁ first rises through zero at 8.16 eV, but with an ε₂ of 2.3 that is too damped to count as a plasmon. With such a loss a zero counts only if its width is under a fifth of its energy, and this one's width is more than that energy. The mean ε has no plasmon up to 22 eV.", "Up to 8 eV, the mean ε₂ of the transitions between bands has a local peak of 5.3 at 3.7 eV. It is already over 1 at 0.3 eV, the lowest energy that is looked at, so no onset is given.", "At 633 nm, depending on the polarisation, it reflects 84% along a, 83% along b and 85% along c, a contrast of 2 points.", "Between 0.5 and 5 eV, a small sphere of it in water absorbs with its most prominent peak at 3.36 eV, where its cross-section for each volume is 86 μm² per μm³ and ε is −3.5 + 3.6i for the polarisation that absorbs most. By 5 eV that cross-section has risen further, to 115. The sphere's plasmon needs ε₁ near −3.5 and a small ε₂."]}, "run_times": {"this_property": ["r²SCAN single point with independent-particle optics (16 atoms, 216 k-points, 108-point k-mesh for the optics, 230 bands, k·p interpolation between the k-points): 34 s on 16 vCPUs (AMD EPYC)."]}}